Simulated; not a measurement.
{"step": "RhCl(CO)2* + H* → Rh(CO)2* + HCl*", "face": "Rh(111)", "about": "Part of a network of reactions for the thermal atomic layer deposition of Rh on itself. The slab was cut from the crystal at rev-vdW-DF2's lattice (a = 3.811 Å), and is 6.6 Å thick, with its lowest 50% of atoms held. In rev-vdW-DF2's tests of this slab with Cl, CO and an adatom, a finer k-mesh than the energies' moved an energy of adsorption by up to 0.01 eV (0.6%), a wider cell (where the site was the same) by 0.04 eV (2.1%), and more held layers by 0.06 eV (3.0%), where the percentages are of those energies' mean size. The clean slab has no moment in rev-vdW-DF2, but r²SCAN+rVV10 has a magnetic state that is 3 meV an atom lower, which isn't used.", "method": "Plane-wave PAW DFT in our DFT code. rev-vdW-DF2 made the structures and vibrations, from starts that learned potentials proposed, and r²SCAN+rVV10, optB88-vdW and RPBE are single points on those structures. optB88-vdW is close kin to rev-vdW-DF2, so their agreement shows little, and RPBE has no dispersion, so it binds large fragments too weakly. A star marks what is adsorbed. Each fragment is alone in its cell on a clean face, where a film that grows is crowded and rough. Energies are electronic, with no zero-point energy unless they say so. The slab is Rh64, with its lowest 32 atoms held, in a cell of 1.01 nm² by 25 Å, with a dipole correction. Its k-mesh is 2×2 shifted for structures and 3×3 shifted for energies, which are extrapolated from a Gaussian smearing of 0.2 eV. Each energy had a search for lower electronic states. rev-vdW-DF2's also tested for a magnet, and the other methods have spin only where it found one. Wavenumbers are with the slab held still, so by the reduced mass the stretch of a bond to one of its atoms is too low, by up to about half where that atom is much the lighter. Reactants and products are each at their lowest found, and apart, from runs that aren't among those timed here. For a metal complex that any cycle doses, a whole silane, H2, O2, O3 and N2O, that is only among the forms in which it lands from the gas. Atoms count as bonded within 1.22 times the sum of their covalent radii plus 0.1 Å, and hollows of different stacking aren't told apart.", "search": "The learned potential PET-MAD began 36 scans and 80 guesses with the bonds half made, and refined the lowest. DFT tried 1 of the lowest paths, and a lower one may exist. Moves between sites and conformers are taken to be faster than the step. One calculator jumped between all these structures, which is the likely cause of any warning on its trajectory's energy.", "known_errors": ["Against 15 barriers of small molecules on Ru, Rh, Ir and NiAl, derived from measurements (three are those of functionals that match molecular beams, one of them RPBE), the mean absolute error was 0.41 eV (46% of the mean size) in rev-vdW-DF2, 0.50 (55%) in r²SCAN+rVV10, 0.35 (39%) in optB88-vdW and 0.16 (18%) in RPBE. On average rev-vdW-DF2 put the 7 from the gas 0.56 eV (77%) too low, the 5 splittings on the surface 0.29 eV (31%) too low and the 3 recombinations 0.28 eV (22%) too high. In rev-vdW-DF2, 29 differences between them of over 0.2 eV (0.87 on average) were 58% off, and 86% had the right sign. So rev-vdW-DF2 missed our pass mark (0.2 eV and 25%, with differences under 50% off and 85% right in sign). RPBE met it. Trends between faces are barely tested. No measured case had a halogen, a precursor or a large ligand, or was on Mo or a silicide.", "In all 26 whole reactions that were checked against tabulated enthalpies (of metal halides, carbonyls and RuO₄), all four methods put the way from the gaseous precursor to the film too far uphill, by a mean 1.6 to 1.9 eV a molecule (47% to 57% of the mean size). Their spread doesn't show this error, and how it's shared among the steps is unknown.", "A random 162 steps were searched again on PET-MAD alone, about three times as hard and from another seed. In rev-vdW-DF2 its top was over 0.1 eV lower (about 14% of a typical barrier) in 24, and that much higher in 11. Only 10 of the lower ones were converged saddles that lead to the products, and those were at most 0.5 eV lower.", "As a test of the program alone, VASP made r²SCAN+rVV10 single points on the same structures for 1099 steps of smaller fragments without spin. Its barriers differed from our DFT code's by a mean 0.004 eV (0.6% of their mean size), and by at most 0.03."], "outcome": "On the lowest proposed path DFT found no saddle, and its products relaxed straight back to the reactants. The path may rise further, so the barrier is a lower bound for it. The top is no stationary point: DFT relaxed it with its reacting coordinates held where PET-MAD's path was highest, and with springs on any other bond within the adsorbate that was about to part.", "top_above_the_reactants_eV": {"r²SCAN+rVV10": 1.99, "optB88-vdW": 1.62, "RPBE": 1.36}, "reaction_energy_eV": {"rev-vdW-DF2": 1.27, "r²SCAN+rVV10": 1.42, "optB88-vdW": 1.28, "RPBE": 1.2, "range": "0.22 eV, 17% of their mean size (0.15 eV without RPBE)", "signs": "agree"}, "rates": {"about": "By transition-state theory, at kT/h over the highest in free energy of the top and the two sides, with no tunnelling, diffusion or count of equivalent paths. Where two fragments meet, a constant is per site, and is to be multiplied by both coverages. The adsorbate's atoms vibrate harmonically on a rigid slab, with imaginary modes and those under 50 cm⁻¹ raised to that, which understates the entropy of what is loosely bound.", "forward": {"rev-vdW-DF2_zero_point_change_to_the_top_eV": -0.07, "rev-vdW-DF2_prefactor_over_the_top_at_300_°C_per_s": "1.4e+15", "log10_rate_constant_per_s": {"r²SCAN+rVV10": [-5.5, -1.8, 0.8], "optB88-vdW": [-1.6, 1.5, 3.6], "RPBE": [1.2, 3.8, 5.5], "range_without_RPBE": [3.9, 3.3, 2.8]}}, "backward": {"rev-vdW-DF2_zero_point_change_to_the_top_eV": -0.06, "rev-vdW-DF2_prefactor_over_the_top_at_300_°C_per_s": "7.7e+13", "log10_rate_constant_per_s": {"rev-vdW-DF2": [9.8, 10.6, 11.1], "r²SCAN+rVV10": [8.4, 9.5, 10.2], "optB88-vdW": [10.9, 11.4, 11.8], "RPBE": [12.8, 13.0, 13.1], "range_without_RPBE": [1.9, 1.6]}}}, "in_rev-vdW-DF2": {"apart": {"RhCl(CO)2*": "Rh to 3 Rh; C to 1 Rh (×2); Cl to 2 Rh", "H*": "H to 3 Rh", "Rh(CO)2*": "Rh to 3 Rh; C to 1 Rh; C to 3 Rh", "HCl*": "Cl to 1 Rh"}, "along_the_path": {"before": {"eV_against_the_top_on_the_structures_mesh": -1.35, "parting_Rh1–Cl6_Å": 2.83, "forming_Cl6–H7_Å": 3.1, "bonded": "Rh to 3 Rh; C to 1 Rh; Cl to 3 Rh; H to 3 Rh"}, "top": {"eV_against_the_top_on_the_structures_mesh": 0.0, "parting_Rh1–Cl6_Å": 3.94, "forming_Cl6–H7_Å": 1.37, "bonded": "Rh to 3 Rh; C to 1 Rh; Cl to 1 Rh"}}, "at_the_top": {"bonds_to_the_slab_Å": {"Rh1–Rh(s)": [2.52, 2.63, 2.77], "C2–Rh(s)": [2.0], "Cl6–Rh(s)": [2.57]}, "own_bonds_Å": {"Rh1–C2": 1.98, "C2–O3": 1.18, "Rh1–C4": 1.87, "C4–O5": 1.15, "Cl6–H7": 1.37}, "bader_charge_e": -0.14, "bader_charges_e": {"Rh1": 0.28, "C2": 0.84, "O3": -1.08, "C4": 0.96, "O5": -1.09, "Cl6": -0.28, "H7": 0.26}, "work_function_eV": {"clean": 5.43, "with_it": 5.62}, "d_band_centre_of_the_bonded_atoms_when_clean_eV": -1.77, "largest_move_of_a_slab_atom_Å": 0.17, "wavenumbers_cm-1": "158i 131i 29 38 47 49 74 84 91 118 157 217 348 376 388 426 457 464 1730 1789 1992", "structure_Å": "Rh1 0.00 0.00 2.13; C2 -0.18 -1.97 2.15; O3 -0.35 -2.78 2.99; C4 -1.21 0.45 3.49; O5 -2.04 0.72 4.24; Cl6 3.38 -1.97 2.57; H7 4.56 -1.90 1.88; Rh(s) -1.28 0.42 0.01; Rh(s) 0.10 -1.95 0.17; Rh(s) 1.48 0.41 0.00; Rh(s) 2.82 -1.94 0.07"}}, "notes_on_the_results": {"doubts": ["Rh(CO)2* has a ligand that touches its Rh only by another atom than the usual C, which is 2.59 Å away."]}, "run_times": ["a search for a fragment's poses with the learned potential PET-MAD (70 atoms): 605 s on 16 vCPUs (AMD EPYC).", "a search for a step's saddles with the learned potential PET-MAD (71 atoms): 1,743 s on 16 vCPUs (AMD EPYC).", "rev-vdW-DF2 search for a saddle and its ends in our DFT code, with the learned potential PET-MAD choosing the steps (71 atoms): 1,057 s on 16 vCPUs (AMD EPYC).", "rev-vdW-DF2 relaxation of a slab in our DFT code (64 atoms): 27 s on 16 vCPUs (AMD EPYC).", "rev-vdW-DF2 single point on a slab in our DFT code, with a search for lower electronic states, 3 runs (64 to 71 atoms): 18 to 247 s each on 16 vCPUs (AMD EPYC).", "r²SCAN+rVV10 single point on a slab in our DFT code, with a search for lower electronic states, 2 runs (64 to 71 atoms): 101 to 145 s each on 16 vCPUs (AMD EPYC).", "optB88-vdW single point on a slab in our DFT code, with a search for lower electronic states, 2 runs (64 to 71 atoms): 40 to 47 s each on 16 vCPUs (AMD EPYC).", "RPBE single point on a slab in our DFT code, with a search for lower electronic states, 2 runs (64 to 71 atoms): 29 to 39 s each on 16 vCPUs (AMD EPYC).", "rev-vdW-DF2 force constants of an adsorbate by finite differences in our DFT code, 2 runs (71 atoms): 240 to 280 s each on 16 vCPUs (AMD EPYC)."]}